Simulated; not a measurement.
{"formula": "Rb2BaNpTe4", "space_group": "P2/m", "property": "electric field gradients and quadrupole couplings", "method": {"name": "r²SCAN+rVV10", "program": "dft", "known_error": "In our tests on 74 crystals, none a known magnet or with a U, 83 quadrupole couplings lay typically 10% from the measured ones, but small ones can be far off, and in four salts with nearly degenerate d orbitals Fe's Mössbauer splittings were mostly 1.6 to 3 times too large."}, "notes": ["The gradients are for atoms at rest. Vzz is the tensor's principal value of largest size. A coupling is the size of eQVzz/h, for the isotope's tabulated quadrupole moment Q (Stone, IAEA, INDC(NDS)-0833, 2021). A site's number counts its element's sites in the structure's order.", "Spin–orbit coupling is left out, which can move the gradients at and beside Np and Te. In our tests it moved some heavy elements' by next to nothing, and Bi's in Bi₂Se₃ by over half.", "The gradients are those of the magnetic state, whose order, uneven filling of the orbitals or slight distortion can give a site a gradient or an asymmetry that the structure's symmetry forbids. Where it makes a site's atoms differ, the largest is given. An NQR line leaves out the hyperfine field of that order, which would split it.", "The remaining notes are on the crystal's structure and ground state.", "A partly filled 5f shell has several states in r²SCAN, and a calculation can end in one that is up to 0.1 eV per atom above the lowest, with another gap and another ranking of the magnetic orders.", "The ground state's moments on neptunium are the spins alone, without the orbital moments that spin–orbit coupling brings. The real moments on neptunium, and their order, may be quite different, or they may vanish.", "r²SCAN+rVV10 can choose the wrong magnetic order, or give one to a crystal that really has none."], "caution": "Some of these results are doubtful; see the notes after them.", "values": {"sites": {"Rb1": {"Vzz_1e21_V_per_m2": -1.88, "asymmetry": 0.74, "Vzz_axis": "at 40° to its shortest bond (to Te)", "isotope": "87Rb", "quadrupole_coupling_size_MHz": 6.06, "highest_NQR_line_MHz": 3.29}, "Rb2": {"Vzz_1e21_V_per_m2": -2.9, "asymmetry": 0.58, "Vzz_axis": "at 45° to its shortest bond (to Te)", "isotope": "87Rb", "quadrupole_coupling_size_MHz": 9.38, "highest_NQR_line_MHz": 4.95}, "Ba": {"Vzz_1e21_V_per_m2": 4.73, "asymmetry": 0.93, "isotope": "137Ba", "quadrupole_coupling_size_MHz": 27.0, "highest_NQR_line_MHz": 15.3}, "Np": {"Vzz_1e21_V_per_m2": null}, "Te1": {"Vzz_1e21_V_per_m2": 8.7, "asymmetry": 0.56}, "Te2": {"Vzz_1e21_V_per_m2": -10.2, "asymmetry": 0.11}}}, "structure": {"cell": {"a": 8.455, "b": 4.709, "c": 8.731, "beta": 107.49}, "sites": [["Rb", "1a", 0, 0, 0], ["Rb", "1e", 0.5, 0.5, 0], ["Ba", "1f", 0, 0.5, 0.5], ["Np", "1g", 0.5, 0, 0.5], ["Te", "2m", 0.2718, 0, 0.7113], ["Te", "2n", 0.2905, 0.5, 0.2981]], "relaxed_in": "r²SCAN+rVV10", "starting_structure": "a calculated one from the Alexandria database"}, "ground_state": {"method": "r²SCAN+rVV10", "program": "dft", "energy_above_hull_meV_per_atom": 67, "magnetic_order": "antiferromagnetic"}, "notes_on_the_results": {"notes": ["In 10²¹ V/m², Vzz comes out as −14.6 (asymmetry 0.21) at Np. That isn't given as a value, since the f shell may be partly filled, and this calculation can't be relied on for which of its orbitals are filled.", "Where the asymmetry is near 1, Vzz's sign and axis say little.", "The remaining notes are on the crystal's structure and ground state.", "In r²SCAN+rVV10, a gap as narrow as this crystal's is often half the real one, or less."]}, "run_times": {"this_property": ["r²SCAN+rVV10 single point with electric field gradients (16 atoms, 70 k-points, spin-polarised): 73 s on 16 vCPUs (Intel Xeon)."]}}